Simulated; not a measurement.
{"formula": "PtInF6", "space_group": "P-1", "property": "lattice thermal conductivity", "of": {"temperature_K": 600}, "method": {"name": "the phonons' Boltzmann equation with three-phonon, four-phonon and isotope scattering but none by spins, and wave-like tunnelling between branches, on forces from r²SCAN", "program": "The DFT code, phono3py 4.13 and FourPhonon 1.3, with our own scripts for the force constants", "known_error": "In our tests near 300 K, some in PBEsol, crystals that were too anharmonic for this method or had imaginary modes came out at 0.3 to 4 times the measured value."}, "notes": ["The crystal is taken as perfectly ordered, and any mixing of its elements on one kind of site, as in a solid solution, would usually lower the conductivity, and greatly if their masses differ widely.", "The forces are those of the antiferromagnetic state that was calculated, at 0 K. Heat that the spins carry is left out, and so is their scattering of phonons. That scattering would lower the lattice's part, above all where the spins are disordered. In our test at 300 K, MnF₂, MnO and MnTe, and NiO and Fe₂O₃ with a U, came out at 0.7 to 1.4 times their measured conductivities, but Cr₂O₃ at 3.4 times.", "An element's sites are numbered in the order in which the structure lists them.", "Wavevectors q are in the reciprocal axes of the conventional cell.", "The values leave out spin–orbit coupling.", "The remaining notes are on the crystal's structure and ground state.", "With spin–orbit coupling a gap in r²SCAN is usually too narrow, so it needn't be nearer the real one than the gap without.", "The magnetic orders were compared without spin–orbit coupling, which is strong on Pt, and can change which is lowest.", "r²SCAN can choose the wrong magnetic order, or give one to a crystal that really has none."], "caution": "Some of these results are doubtful; see the notes after them.", "values": {"conductivity_W_per_m_K": null}, "structure": {"cell": {"a": 5.022, "b": 5.111, "c": 5.601, "alpha": 89.51, "beta": 64.25, "gamma": 62.04}, "sites": [["Pt", "1a", 0, 0, 0], ["In", "1g", 0, 0.5, 0.5], ["F", "2i", 0.1462, 0.0969, 0.2463], ["F", "2i", 0.1668, 0.2333, 0.7544], ["F", "2i", 0.4807, 0.4216, 0.2618]], "relaxed_in": "r²SCAN", "starting_structure": "a calculated one from the Alexandria database"}, "ground_state": {"method": "r²SCAN", "program": "dft", "energy_above_hull_meV_per_atom": 71, "magnetic_order": "antiferromagnetic"}, "notes_on_the_results": {"notes": ["Those differ slightly, which adds to the error of any difference between the runs, and can by itself fail a check.", "The conductivity isn't settled, since at 600 K the calculated widths of its phonons are on average 9.2% of their frequencies, and we trust this perturbation theory only up to 8%. The fitted force constants give no imaginary phonon.", "The solution itself came to 2.55 W/(m K), as a mean over directions. That and the figures below may be far off, and count as no values. In our tests, crystals that were too anharmonic mostly came out at 0.4 to 0.9 times their measured conductivities, but CuI at 4 times. The force constants were fitted to the forces in 84 randomly displaced supercells, with Born charges found by perturbation theory with PBEsol+U, on the crystal as relaxed in that, with a U of 2.5 eV on Pt.", "By direction, the solution came to 1.95 W/(m K) along a, 2.66 along b and 3.35 along c, and its principal values are 1.59, 2.65 and 3.42. The lowest lies 11° from the normal to b and c.", "The heat capacity is 2.86 MJ/(m³ K). In displacements as large as classical thermal motion's, the cubic forces are 29% of the harmonic ones. The strongest bonds set that figure, which says little of a loosely held atom. Over all the modes, most of which carry little heat, the phonons' widths are on average 9.2% of their frequencies. Four-phonon collisions make 26% of the scattering of those that carry the heat.", "Half of the heat is carried by phonons below 50 cm⁻¹, and nine tenths below 127, in a spectrum that reaches 601 and whose widest gap runs from 362 to 422. Half is carried by free paths of over 7.2 nm, in modes that hold 2.5% of the heat capacity. Half is carried by phonons that are faster than 2.5 km/s, and half by those that live longer than 2.8 ps. These medians follow whichever modes still carry the heat, so more scattering can raise them. Those figures are of the mean over directions. In the worst one, half of the heat is carried by modes that hold 0.82% of the heat capacity, and the carriers' velocities have a median component that way of 1.6 km/s, and their lifetimes a median of 3.3 ps. In the best, those are 1.8%, 2.0 km/s and 2.7 ps.", "By frequency, in steps of 25 cm⁻¹ from zero, the shares of the heat are 19, 30, 26, 8, 5, 3, 1, 0, 0 and 0%, with 5% above 250. By branch, counted from the lowest at each wavevector, the first 6 carry 29, 31, 23, 2, 2 and 2%, and the other 18 together 11%.", "These are the 8 modes with the largest shares of the heat on this mesh of 1,331 wavevectors, each with its number of equivalent wavevectors, its frequency, speed and lifetime, and their joint share: branch 2 at q = (0, 1/11, 0), ×2, 17 cm⁻¹, 3.6 km/s, 22 ps, 1.4%; branch 3 at q = (0, 0, 1/11), ×2, 21 cm⁻¹, 3.5 km/s, 18 ps, 1.0%; branch 3 at q = (0, 1/11, 0), ×2, 18 cm⁻¹, 3.4 km/s, 17 ps, 1.0%; branch 3 at q = (1/11, 1/11, 0), ×2, 20 cm⁻¹, 3.0 km/s, 20 ps, 0.9%; branch 3 at q = (1/11, 0, 1/11), ×2, 19 cm⁻¹, 3.3 km/s, 16 ps, 0.9%; branch 1 at q = (1/11, 1/11, 0), ×2, 13 cm⁻¹, 3.0 km/s, 18 ps, 0.8%; branch 2 at q = (1/11, 0, 1/11), ×2, 17 cm⁻¹, 2.7 km/s, 20 ps, 0.7%; branch 2 at q = (1/11, 1/11, 0), ×2, 18 cm⁻¹, 2.8 km/s, 17 ps, 0.7%. The modes nearest Γ also stand for the longer waves that the mesh misses, so their shares, and those of the lowest frequencies, depend on the mesh. The four-phonon rates are sampled at random, so the lifetime and share of a mode that is scattered mostly that way can be far off.", "It would be 33% higher without four-phonon scattering, the same with one isotope of each element, and 1% lower by relaxation times, which treat every collision as resisting the flow. Tunnelling between modes gives 18% of it, or 0.45 W/(m K), which is left out of the shares of the heat above. Our own correction for the longest sound waves, which phono3py's mesh samples poorly, gives 6% of the conductivity. In grains of 100 nm, whose walls scatter every phonon, it is 2.29 W/(m K), or 90% as much. That includes 0.45 W/(m K) of tunnelling, which was calculated again with the walls' scattering added to the modes' widths. Of the heat in those grains, tunnelling aside, half is carried below 53 cm⁻¹ and nine tenths below 134, and the lowest three branches carry 81%. With tunnelling, the conductivity within such a grain is 1.77 W/(m K) along a, 2.40 along b and 3.01 along c. Tunnelling isn't calculated again for the mean values without four-phonon scattering and with one isotope of each element, but is held at 0.45 W/(m K).", "By the fitted force constants, the lowest optical mode at Γ is 111 cm⁻¹, moving the atoms mostly along c, with 88% of its kinetic energy on F (82% on F3); and the lowest mode of the waves that double the cell, at q = (1/2, 0, 0), is 40 cm⁻¹, moving the atoms mostly along c, with 50% of its kinetic energy on Pt, 31% on In and 19% on F. Under 40 cm⁻¹ the fit can be off by tens of cm⁻¹, and can hide a weak instability. A mode can be low because its atoms are heavy, so these shares needn't show which atom is held most loosely.", "At 600 K its phonons are strongly damped. Heat then also shifts their frequencies, which is left out, and can change the value by a third or more.", "A separate calculation of its harmonic spectrum, by frozen waves, found no imaginary mode at its own wavevectors.", "The remaining notes are on the crystal's structure and ground state.", "Without a U, the gap in r²SCAN of a compound with moments on an open d shell can be several times too narrow."]}, "run_times": {"this_property": ["Drawing of randomly displaced supercells: 2 s on 4 vCPUs (AMD EPYC).", "r²SCAN single point, 3 runs (80 atoms, spin-polarised): from 69 s (2×2×2 k-mesh) to 1.7 min (12 k-points) on 16 vCPUs (AMD EPYC), summing to 4.4 min.", "r²SCAN single point, 87 runs (spin-polarised): from 9 s (48 atoms, 12 k-points) to 2.9 min (80 atoms, 8 k-points) on 16 vCPUs, summing to 43 min.", "PBEsol+U single point, 4 runs (16 atoms, spin-polarised): from 6 s (24 k-points, light settings) to 11 s (48 k-points) on 4 vCPUs (AMD EPYC), summing to 33 s.", "PBEsol+U single point (16 atoms, 168 k-points, spin-polarised): 16 s on 16 vCPUs (AMD EPYC).", "PBEsol+U search for the lowest filling of the orbitals, 2 runs (16 atoms, 12 k-points, spin-polarised, light settings): 3 to 4 s each on 4 vCPUs (AMD EPYC).", "PBEsol+U relaxation (16 atoms, 48 k-points, spin-polarised, 9 steps): 12 s on 16 vCPUs (AMD EPYC).", "PBEsol+U single point with band energies, 3 runs (16 atoms, 168 k-points, spin-polarised): from 11 s (bands at 24 k-points) to 19 s (bands at 45 k-points) on 16 vCPUs, summing to 47 s.", "PBEsol+U DFPT permittivity and Born charges with their ground state (16 atoms, 96 k-points, further k-points of its own for the field's response, spin-polarised): 38 s on 16 vCPUs (AMD EPYC).", "phono3py and FourPhonon, phonon Boltzmann transport with three-phonon scattering and randomly sampled four-phonon processes, after a fit of force constants to given forces (8 atoms, 1,331 three-phonon q-points): 11 min on 16 vCPUs (AMD EPYC).", "Together these used 16 vCPU-hours."]}}